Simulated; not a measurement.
{"compound": "Sn(C10H21N2)(hmds)", "formula": "C16H39N3Si2Sn", "g_per_mol": 448.4, "ligands_with_charges_guessed_from_their_bond_lengths": {"C10H21N2": "CC(C)(C)N=CC[N-]C(C)(C)C, bound by 2 N", "hmds": "C[Si](C)(C)[N-][Si](C)(C)C, bound by 1 N"}, "crystal": "The start is a measured structure (at 100 K, Guzei et al., 2006, doi:10.1107/S0108270106001697; COD 2014303). Some of its sites were disordered, and only one of each was kept. As it's used here, it's in P-1 and is made of molecules, with 2 C16H39N3Si2Sn in a primitive cell.", "method": "Plane-wave PAW DFT in VASP 6.6.1, at 520 eV, without spin–orbit coupling. rev-vdW-DF2 relaxed the crystal, with its cell and in its starting symmetry unless a mode at Γ proved clearly unstable, and the free molecule. r²SCAN-D4, r²SCAN+rVV10 and, in all but the dearest crystals, PBE0-D4 are single points on those structures. The compound is taken to stay this crystal and to evaporate whole: melting, other crystal forms, the loss of a ligand and decomposition weren't calculated, so a value doesn't show that it can be sublimed. Each molecule is in a cube that keeps it over 9 Å from its images, with a dipole correction. The crystal's k-mesh is 2×2×2 for its energies, in a primitive cell of 9.1×10.1×13.4 Å, and repeats over at least 10.5 Å for its relaxation. PBE0's exact exchange is cut off at 7 Å in both phases. No larger or smaller molecule was tried in the vapour. Its vibrations weren't calculated, so it has no vapour pressure, and the crystal's stability is untested.", "known_errors": ["In a check against measurements, rev-vdW-DF2 met our marks for enthalpies and temperatures, but missed our mark for changes between like compounds. They're mostly halides, carbonyls, cyclopentadienyls and β-diketonates, with no amide or alkoxide. Some vibrations, single points and gases' shapes were redone after its first scores.", "On 69 measured crystals the enthalpy's mean error was 13% in rev-vdW-DF2, 13% in r²SCAN-D4, 19% in r²SCAN+rVV10 and 11% in PBE0-D4, with biases of +8%, +3%, +17% and +3%. Part of that is the measurements', as two of one compound differ by 13% on average, in the 39 that have several. In rev-vdW-DF2 the change between 92 like pairs was off by 14 kJ/mol (81% of its mean size), with the right sign in 40 of the 53 changes of 10 kJ/mol or more.", "On 29, the kelvins at which a measured pressure is reached were off by 8%, 12%, 8% and 12%, in that order of methods, and the pressures by a mean 1.0, 1.6, 1.0 and 1.7 powers of ten. For the 16 metal-organics, hypothetical packings included, log10 of the calculated pressure over the measured one averaged +1.2, +1.9, +0.1 and +2.4, and 9 M(acac)3's entropies of sublimation were 12 to 20% too high, which r²SCAN+rVV10's high enthalpies offset.", "Hypothetical packings were off by 24% in 25 enthalpies and 15% in 6 temperatures, in rev-vdW-DF2. The worst temperature, ZrBr4's, was off by -44%.", "A second DFT program, our DFT code, repeated 44 early crystals' static energies on the same structures. It differed by a mean 1.5% in r²SCAN+rVV10, but was always lower in rev-vdW-DF2: by 4 to 7% for compounds with carbon, and by up to 18% for halides.", "In small crystals, 680 eV (six tested) or finer grids (five) moved the static energies by 0.6% at most. Another 3 Å on the least vacuum and the mesh's least repeat (eleven) moved them by up to 0.3%, or 2% in SbI3. A larger cell for the vibrations moved six crystals' entropies by up to 1.6%, and their lowest optical modes by up to 7%, but in 39 whose first cell had forces of over 0.04 eV/Å it moved the entropy by up to 6%, and in 17 of those a low mode by 10 to 58%. ", "For a random 30 early molecules of over 35 atoms, a longer search of the gas's shapes, from another seed, gained at most 0.6 kJ/mol (0.3% of the static energy). "], "spin": {"net_unpaired_electrons": "0", "about": "No other spin of the crystal's own molecule was calculated."}, "sublimation": [{"change": "Sn(C10H21N2)(hmds), crystal → Sn(C10H21N2)(hmds), gas", "static_energy_kJ_per_mol": {"rev-vdW-DF2": 132.2, "r²SCAN-D4": 118.3, "r²SCAN+rVV10": 135.5, "PBE0-D4": 113.5, "range": "22.0 kJ/mol, 18% of their mean size"}, "enthalpy_at_298_K_kJ_per_mol_guessed_as_2RT_less": {"rev-vdW-DF2": 127.3, "r²SCAN-D4": 113.3, "r²SCAN+rVV10": 130.5, "PBE0-D4": 108.5, "range": "22.0 kJ/mol, 18% of their mean size"}}], "parts_of_the_first_static_energy_kJ_per_mol": {"parting_the_rigid_molecules_in_rev-vdW-DF2": 138.0, "their_relaxing_in_the_gas_in_rev-vdW-DF2": -5.8, "the_D4_term_of_r²SCAN-D4": 82.1, "the_D4_term_of_PBE0-D4": 129.3}, "in_rev-vdW-DF2": {"mean_bonds_Å": {"measured": {"Sn–N": 2.189}, "relaxed_crystal": {"Sn–N": 2.23}, "gas": {"Sn–N": 2.227}}, "crystal": {"density_g_per_cm3": 1.337, "short_contacts_between_molecules_Å": {"H···H": 2.11, "C···H": 2.8, "C···C": 3.57, "Sn···C": 4.26}, "space_group": "P-1", "hall_symbol": "-P 1", "cell_Å_and_degrees": [9.146, 10.089, 13.432, 81.108, 85.879, 65.469], "fractional_sites": "Sn 0.0328 0.7076 0.1620; Si 0.3610 0.7569 0.1069; Si 0.3529 0.6260 0.3246; N 0.8708 0.7907 0.3032; N 0.0369 0.5134 0.2554; N 0.2635 0.6956 0.2079; C 0.8442 0.6874 0.3583; C 0.9194 0.5343 0.3344; C 0.6885 0.9715 0.4162; C 0.9230 0.0027 0.3243; C 0.6836 0.0304 0.2277; C 0.1770 0.2453 0.3110; C 0.2392 0.3613 0.1449; C 0.9776 0.3384 0.1697; C 0.7908 0.9474 0.3198; C 0.1045 0.3675 0.2214; C 0.2811 0.9641 0.0850; C 0.5862 0.6863 0.1218; C 0.3335 0.6941 0.9867; C 0.4213 0.7590 0.3716; C 0.5265 0.4390 0.3223; C 0.2205 0.5910 0.4301; H 0.7636 0.7076 0.4244; H 0.9666 0.4627 0.4073; H 0.8153 0.5089 0.3190; H 0.5876 0.9390 0.4145; H 0.7607 0.9111 0.4840; H 0.6373 0.0895 0.4236; H 0.8676 0.1217 0.3289; H 0.0015 0.9837 0.2571; H 0.9990 0.9461 0.3912; H 0.6256 0.1487 0.2340; H 0.7547 0.0161 0.1573; H 0.5893 0.9904 0.2229; H 0.2663 0.2655 0.3502; H 0.2373 0.1367 0.2848; H 0.0837 0.2391 0.3660; H 0.1903 0.4401 0.0761; H 0.2988 0.2511 0.1213; H 0.3294 0.3885 0.1767; H 0.8771 0.3416 0.2211; H 0.9283 0.4228 0.1039; H 0.0302 0.2298 0.1434; H 0.3444 0.0029 0.0219; H 0.2965 0.0059 0.1529; H 0.1518 0.0153 0.0668; H 0.6235 0.7065 0.1921; H 0.6326 0.7427 0.0589; H 0.6474 0.5675 0.1176; H 0.3559 0.5768 0.9997; H 0.4206 0.7070 0.9290; H 0.2122 0.7564 0.9549; H 0.5007 0.7931 0.3185; H 0.4846 0.7112 0.4442; H 0.3147 0.8597 0.3846; H 0.4762 0.3583 0.3158; H 0.5976 0.4008 0.3921; H 0.6085 0.4364 0.2578; H 0.1195 0.6917 0.4487; H 0.2957 0.5401 0.4980; H 0.1729 0.5140 0.4121"}, "gas": {"Sn(C10H21N2)(hmds)": {"search": "The learned potential OrbMol-v2 relaxed 32 shaken starts, with any groups turned, and no other isomer tried. DFT relaxed the shape that it has in the crystal's start, and the potential's lowest. They ended within 0.3 kJ/mol.", "ligand_atoms_at_bonding_distance": "Sn has 3 N", "dipole_D": 4.97, "structure_Å": "Sn -0.316 -0.834 -0.705; Si -2.673 1.192 0.271; Si 0.054 2.141 1.145; N 1.138 -1.758 0.913; N 1.661 -0.267 -1.315; N -0.942 0.977 0.317; C 2.364 -1.649 0.564; C 2.753 -0.923 -0.673; C 1.846 -3.075 2.942; C -0.135 -1.533 2.973; C -0.205 -3.650 1.614; C 3.044 1.446 -2.463; C 0.667 1.053 -3.103; C 2.391 -0.660 -3.674; C 0.690 -2.506 2.116; C 1.950 0.369 -2.612; C -3.517 0.456 1.795; C -3.199 3.002 0.129; C -3.460 0.355 -1.233; C 0.285 3.729 0.144; C 1.806 1.559 1.534; C -0.678 2.607 2.830; H 3.182 -2.090 1.154; H 3.588 -0.241 -0.371; H 3.271 -1.696 -1.301; H 2.438 -3.810 2.374; H 2.518 -2.282 3.306; H 1.433 -3.591 3.821; H -0.600 -2.078 3.809; H -0.927 -1.054 2.379; H 0.502 -0.738 3.389; H -1.059 -3.260 1.040; H 0.363 -4.335 0.965; H -0.594 -4.222 2.470; H 2.746 2.195 -1.713; H 3.212 1.962 -3.422; H 4.008 1.011 -2.154; H -0.122 0.310 -3.311; H 0.854 1.601 -4.040; H 0.287 1.762 -2.351; H 3.337 -1.153 -3.396; H 1.619 -1.437 -3.794; H 2.552 -0.175 -4.651; H -4.607 0.617 1.762; H -3.138 0.901 2.729; H -3.345 -0.633 1.850; H -2.852 3.639 0.956; H -4.301 3.051 0.114; H -2.835 3.444 -0.812; H -3.421 -0.743 -1.200; H -2.992 0.681 -2.177; H -4.524 0.648 -1.275; H 0.784 3.516 -0.816; H 0.920 4.442 0.696; H -0.668 4.231 -0.080; H 1.837 0.668 2.178; H 2.320 2.374 2.072; H 2.370 1.347 0.615; H -1.682 3.053 2.770; H -0.021 3.338 3.331; H -0.747 1.721 3.484"}}}, "run_times": ["r²SCAN single point on a molecule, to choose its spin, in VASP (61 atoms): 63 s on 16 vCPUs (AMD EPYC).", "rev-vdW-DF2 relaxation of a crystal and its cell in VASP (122 atoms): 968 s on 16 vCPUs (AMD EPYC).", "single points on a crystal, up to r²SCAN+rVV10, in VASP (122 atoms): 620 s on 16 vCPUs (AMD EPYC).", "single points on a crystal, up to PBE0, in VASP (122 atoms): 4,927 s on 16 vCPUs (AMD EPYC).", "rev-vdW-DF2 single point on a molecule in its crystal's shape, in VASP (61 atoms): 212 s on 16 vCPUs (AMD EPYC).", "a search of a molecule's shapes, with the learned potential OrbMol-v2 (61 atoms): 204 s on 8 vCPUs (AMD EPYC).", "rev-vdW-DF2 relaxation of a molecule in VASP, 2 runs (61 atoms): 931 to 950 s each on 16 vCPUs (AMD EPYC).", "single points on a molecule, up to r²SCAN+rVV10, in VASP (61 atoms): 584 s on 16 vCPUs (AMD EPYC).", "single points on a molecule, up to PBE0, in VASP (61 atoms): 905 s on 16 vCPUs (AMD EPYC)."]}